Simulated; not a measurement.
{"formula": "Cs2NaErF6", "space_group": "Fm-3m", "property": "orbital make-up of the electronic states", "method": {"name": "r²SCAN, with Löwdin's projections of the states", "program": "our DFT code", "known_error": "In our tests on 61 crystals, our DFT code and VASP agreed within 0.05 eV on a centre and 1 point on a share nine times in ten, but another choice of orbitals often changes a share by 10 to 60% of itself, and typically moves a centre by 0.1 eV, or by 0.3 for an early metal's d and 0.7 for a metal's p."}, "notes": ["Our DFT code projects the states on free atoms' orbitals, made orthogonal by Löwdin's method, and our own script averages over energy, so counts and shares are approximate.", "A shell's centre is the mean energy of the middle 80% of its filled states, over all its element's atoms, and its marks are the means around their 10% and 90% points. Its count includes its share of the bonds, so a formally empty shell has one too.", "What a shell has below the lowest energy that is counted, as in the 2s bands of N, O and F, is left out, so its count can be short.", "Energies are from the valence-band top, and states are counted down to −12 eV, or −17 for Cs 5p. A shell may have gaps between its marks, so its centre is a mean and needn't be a level. Weight in a distant band can pull a mark far out, and the centre too.", "The shares of the highest filled and the lowest empty state are means over any states that are degenerate with them. Those within 0.3 eV can differ, since a flatter band nearby can outweigh that state.", "The empty d shell of Cs isn't projected on, so the other atoms' shares take in part of that weight.", "The d shell of Er is wide enough to take in part of the neighbours' states, so its weight in the filled states can be too high.", "These states are calculated without spin–orbit coupling, which would split Cs 5p.", "The remaining notes are on the crystal's structure and ground state.", "Er is calculated as trivalent, with its 4f electrons held in the core, so their moment and levels are left out. Its PAW file is pslibrary's, regenerated with an added f projector that was set by agreement with VASP.", "The gap in r²SCAN is usually too narrow, but the 4f levels that are left out, above all Pr's and Tb's, can really lie inside a wide gap, and make the real one narrower still."], "caution": "Some of these results are doubtful; see the notes after them.", "values": {"filled_shells": {"Cs 5p": {"electrons_per_atom": 5.9, "centre_eV": -4.11, "lower_mark_eV": -4.4, "upper_mark_eV": -2.8}, "Er 5d": {"electrons_per_atom": 1.1, "centre_eV": -1.41, "lower_mark_eV": -3.8, "upper_mark_eV": -0.7}, "F 2p": {"electrons_per_atom": 5.7, "centre_eV": -0.6, "lower_mark_eV": -1.5, "upper_mark_eV": -0.1}}, "shares_within_0.3_eV_of_the_valence_band_top_percent": {"F 2p": 97, "the rest": 3}, "shares_within_0.3_eV_of_the_conduction_band_bottom_percent": {"F 2p": 1, "the rest": 99}, "shares_of_the_highest_filled_state_percent": {"F 2p": 100}, "shares_of_the_lowest_empty_state_percent": {"the rest": 100}}, "structure": {"cell": {"a": 8.986}, "sites": [["Cs", "8c", 0.25, 0.25, 0.25], ["Na", "4a", 0, 0, 0], ["Er", "4b", 0.5, 0.5, 0.5], ["F", "24e", 0.2608, 0, 0]], "relaxed_in": "r²SCAN", "starting_structure": "a calculated one from the Materials Project"}, "ground_state": {"method": "r²SCAN", "program": "our DFT code", "energy_above_hull_meV_per_atom": 0, "magnetic_order_without_4f_moments": "none"}, "notes_on_the_results": {"notes": ["The highest energy at which Cs 5p holds most of the states is −3.73 eV, and the next band begins 1.85 eV above that.", "The rest of the states lies in shells that aren't named, such as most elements' outer s, or in no orbital, as between the atoms. At the conduction-band bottom it is so large that the named shells are a poor description. Most metals' empty p shells aren't projected on, so their neighbours' counts and shares take in part of that weight."]}, "run_times": {"this_property": ["Our DFT code, r²SCAN single point with density of states (10 atoms, 5×5×5 k-mesh, 11×11×11 k-mesh for the density of states): 8 s on 16 vCPUs (AMD EPYC)."]}}